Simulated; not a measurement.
{"formula": "NaB3O3(OH)4", "space_group": "C2/c", "property": "refractive index and optical absorption", "method": {"name": "r²SCAN by independent particles, moved to HSE06's gap, without excitons, local fields, phonons or spin–orbit coupling", "program": "dft", "known_error": "In our tests on 54 crystals with direct gaps over 1.2 eV, it missed the refractive index measured below the gap by 3% on average, while Abbe numbers were about a quarter too high, and absorption near the edge was often only half the measured."}, "notes": ["The onsets share the error of HSE06's gap. In our tests on 19 crystals other than halides to which it gave over 6 eV, HSE06 missed the measured gap, mostly an edge of absorption, by 0.65 eV on average, and was usually too narrow.", "The remaining notes are on the crystal's structure and ground state.", "The gap in r²SCAN is typically 20 to 30% too narrow, by our tests."], "structure": {"cell": {"a": 18.327, "b": 9.848, "c": 6.261, "beta": 104.21}, "sites": [["Na", "8f", 0.173, 0.2377, 0.1028], ["H", "8f", 0.0519, 0.0792, 0.9733], ["H", "8f", 0.0591, 0.4422, 0.0017], ["H", "8f", 0.1956, 0.4337, 0.8309], ["H", "8f", 0.2493, 0.3839, 0.45], ["B", "8f", 0.0215, 0.3012, 0.5163], ["B", "8f", 0.097, 0.1011, 0.5008], ["B", "8f", 0.1587, 0.3288, 0.5538], ["O", "8f", 0.0295, 0.16, 0.5183], ["O", "8f", 0.0501, 0.3436, 0.9946], ["O", "8f", 0.0805, 0.3833, 0.5165], ["O", "8f", 0.1009, 0.0364, 0.9802], ["O", "8f", 0.1562, 0.1807, 0.4946], ["O", "8f", 0.1952, 0.4002, 0.4044], ["O", "8f", 0.1991, 0.3389, 0.7839]], "relaxed_in": "r²SCAN", "starting_structure": "a measured one from the Crystallography Open Database"}, "values": {"refractive_index_at_long_wavelengths": 1.5, "electronic_permittivity": 2.25, "refractive_index_at_589_nm": 1.51, "refractive_index_at_589_nm_by_polarisation": {"perpendicular to the ab plane": 1.45, "along a": 1.54, "along b": 1.54}, "birefringence_at_long_wavelengths": 0.093, "birefringence_at_589_nm": 0.095, "abbe_number": 88, "onset_of_direct_absorption_at_1_per_μm_eV": 8.16, "onset_above_band_gap_eV": 0.77, "onset_of_direct_absorption_at_10_per_μm_eV": 9.2, "direct_absorption_at_589_nm_per_μm": 0, "efficiency_of_an_ideal_solar_cell_0.5_μm_thick_by_direct_absorption_percent": 0.0}, "measured": ["Measured: refractive index 1.429 (ameghinite, single crystal, at 589 nm, least principal value).", "Measured: refractive index 1.528 (ameghinite, single crystal, at 589 nm, middle principal value).", "Measured: refractive index 1.538 (ameghinite, single crystal, at 589 nm, greatest principal value)."], "ground_state": {"method": "r²SCAN", "program": "dft", "energy_above_hull_meV_per_atom": 0, "magnetic_order": "none"}, "notes_on_the_results": {"notes": ["Every transition is moved up by 1.27 eV, which makes the least direct gap 7.42 eV, as in HSE06. The band gap in HSE06 is 7.39 eV, and without phonons nothing is absorbed between the two.", "The transition across r²SCAN's least direct gap, at Γ, is weak: its Kane energy 2|p|²/m is 0.26 eV, as a mean over polarisations. That is summed over the 3 transitions within about 0.03 eV of the lowest. The first transition at that point whose mean Kane energy is 1 eV or more lies 0.74 eV higher.", "Direct absorption that is under 1 per μm, but can still matter in a thick piece, begins at the least direct gap of 7.42 eV.", "Some polarisation reaches 1 per μm at 7.58 eV, and at 8.38 eV all of them do, a spread of 0.79 eV. The first polarisation lies at 31° from a and the last at 42° from c, 87° apart. In between, the strongest absorption falls back to 1.4 per μm, at 8.16 eV.", "Up to 14 eV, the mean ε₂, smoothed, has a peak of 2.3 at 10.4 eV."]}, "run_times": {"this_property": ["HSE06 single point with band energies (60 atoms, 12 k-points, bands at 3 k-points): 44 s on 16 vCPUs (AMD EPYC).", "r²SCAN single point with independent-particle optics, 2 runs (60 atoms, 36 k-points): 23 s (1 k-point for the optics, 101 empty bands) and 7.8 min (146 empty bands) on 16 vCPUs (AMD EPYC).", "Together these used 2.4 vCPU-hours."]}}